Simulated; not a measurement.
{"formula": "Y8As3PS3", "space_group": "R-3m", "property": "electric field gradients and quadrupole couplings", "method": {"name": "r²SCAN", "program": "dft", "known_error": "In our tests on 74 crystals, 83 quadrupole couplings of various elements lay typically 10% from the measured ones, and within 25% four times in five, though small ones can be far off."}, "notes": ["The gradients are for atoms at rest. Vzz is the tensor's principal value of largest size. A coupling is the size of eQVzz/h, for the isotope's tabulated quadrupole moment Q (Stone, IAEA, INDC(NDS)-0833, 2021). A site's number counts its element's sites in the structure's order."], "caution": "Some of these results are doubtful; see the notes after them.", "values": {"sites": {"Y1": {"Vzz_1e21_V_per_m2": 0.33, "asymmetry": 0.0}, "Y2": {"Vzz_1e21_V_per_m2": 0.91, "asymmetry": 0.16}, "As": {"Vzz_1e21_V_per_m2": -2.39, "asymmetry": 0.63, "Vzz_axis": "at 52° to its shortest bond (to Y)", "isotope": "75As", "quadrupole_coupling_size_MHz": 18.0, "highest_NQR_line_MHz": 9.57}, "P": {"Vzz_1e21_V_per_m2": -0.62, "asymmetry": 0.0}, "S": {"Vzz_1e21_V_per_m2": 1.05, "asymmetry": 0.11, "isotope": "33S", "quadrupole_coupling_size_MHz": 1.77, "highest_NQR_line_MHz": 0.887}}}, "structure": {"cell": {"a": 7.983, "c": 19.649}, "sites": [["Y", "6c", 0, 0, 0.25], ["Y", "18h", 0.1642, 0.8358, 0.081], ["As", "9d", 0.5, 0, 0.5], ["P", "3a", 0, 0, 0], ["S", "9e", 0.5, 0, 0]], "relaxed_in": "r²SCAN", "starting_structure": "a calculated one from the Alexandria database"}, "ground_state": {"method": "r²SCAN", "program": "dft", "energy_above_hull_meV_per_atom": 28, "magnetic_order": "none"}, "notes_on_the_results": {"notes": ["By Löwdin's projections, As's p orbital along the axis of Vzz holds 1.35 electrons, and the two across it 1.35 each on average. These counts move charge from anions to cations, so they compare only between sites with like neighbours, and to about 0.03 electron. In our tests an imbalance of under 0.2 electron followed the gradient poorly.", "At Y1, Y2, P and S, a coarser mesh of k-points may change the gradient by up to a quarter, or by 0.04 × 10²¹ V/m² where it is small."]}, "run_times": {"this_property": ["r²SCAN single point with electric field gradients, 2 runs (15 atoms): 8 s (320 k-points) and 14 s (8×8×8 k-mesh) on 16 vCPUs (AMD EPYC).", "r²SCAN single point (15 atoms, 320 k-points): 17 s on 16 vCPUs (AMD EPYC).", "Together these used 10 vCPU-minutes."]}}